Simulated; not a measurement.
{"property": "capture of carriers at a defect's level", "host": "monoclinic HfO₂", "formula": "HfO2", "space_group": "P2_1/c", "defect": "La on a site of Hf next to Sr on a site of Hf", "symbol": "La_Hf–Sr_Hf", "level": "(-2/-3)", "method": "Every value is calculated by DFT, and not measured, in our plane-wave PAW DFT code. Each is under its method's name: the screened hybrid HSE06; DD-r²SCAN, which is r²SCAN with a share of 1/ε∞ = 0.22 of unscreened exact exchange; the middle-range hybrid HISS; or plain r²SCAN, whose gap is too narrow. The cell has 144 sites, on r²SCAN's lattice, with one mean-value k-point and smooth cutoffs centred on 510 eV (HSE06 and HISS) and 540 eV (DD-r²SCAN and r²SCAN). Each charge's start came from a search of many sites, shapes and spins in r²SCAN and HSE06, on an earlier build. HSE06 relaxed those starts. To find two states that a downhill path joins, one charge's structure is then given the other charge and relaxed. Each method relaxed both states at those spins, and followed each along the line through the minima, with closed shells kept unpolarised. Lower electronic states were searched for at both minima's structures, and not at the other points. The points take a looser SCF tolerance than the default, which moved a test's energy by under 0.2 meV. Where the carrier leaves its orbital on the defect, the difference of the two curves is extended as a straight line. Levels have Kumagai and Oba's correction (Phys. Rev. B 89, 195205), and count from that method's own band edges. The ions beyond the cell are added, as a second vibration that a point charge displaces, to the relaxation energies, Huang–Rhys factors, light, barriers and cross-sections. Cross-sections follow Alkauskas, Yan and Van de Walle (Phys. Rev. B 90, 075202), on each method's anharmonic curves. All take HSE06's electron–phonon coupling with the bands within 26 meV of the edge, uncorrected for the cell's charge, and a point charge's Sommerfeld factor at HSE06's harmonic mean mass. That analysis is by our own code. There is no spin–orbit coupling, dispersion term, vibrational entropy or narrowing of the gap by vibrations.", "lab_check": {"result": "This kind missed most of the marks that were set before it was compared with measurements. Only its levels passed. The figures are HSE06's, mostly for Si, Ge and GaN, and no gate oxide or silicon nitride was checked.", "levels": "Passed in HSE06 and DD-r²SCAN, and missed in the other two. 55 of 57 were found, and missed by 0.13 eV on average (10% of the gap), and by up to 0.67. DD-r²SCAN's missed by 0.13, HISS's by 0.18 and r²SCAN's by 0.28. Differences within a host missed by 0.14 eV, which is 90% of their mean size, though those over 0.2 eV had the right sign in 93% of pairs. The only three in oxides (Ga₂O₃ and ZnO) were all about 0.4 eV too shallow (34 to 71% of their depth). HSE06's gaps of GaN and AlN are 8% too narrow, and the other hybrids' 5 to 16% too wide. Oxides' gaps may be further off.", "relaxation_energies": "Missed. 20 were too large by 0.17 eV on average (53% of the measured mean), as an offset and not a factor, and the other hybrids' were larger still. In GaN about 0.07 eV of that comes from how the measured ones are defined. Changes within a host were good to 28%, and those over 0.1 eV had the right sign in 96% of pairs. Ten phonon energies were 37% too low, largely as they leave out the ions beyond the cell.", "light": "Missed. All 16 energies were too low, by 0.45 eV on average (17%; DD-r²SCAN's missed by 12% and HISS's by 11%) and by up to 1.3 in ZnO, though changes over 0.2 eV within a host all had the right sign. Ten widths in GaN were within 11% on average, but their order was unreliable.", "cross_sections": "Missed badly. 30 of 44 got a value. The 16 that release under three times their relaxation energy were off by a median factor of 10, and by up to 10⁵. The other 14 were off by a median factor of about 6,000, and by up to 10¹⁰ or more, nearly all too low, as were all 7 at attractive centres.", "barriers": "Missed. The cross-sections' own had a value for only 11, which missed by 0.02 eV on average, or as much as their size. Of the 16 classical barriers on the curves, 8 were under 0.1 eV, and the rest were 0.12 to 2.3 eV. So a high barrier or a small cross-section here doesn't show that the real capture is slow."}, "known_error": "A random sample, of 69 levels of 25 defects, was repeated in HSE06 in a cell about twice as large, at one k-point. In gaps over 2 eV the levels moved by 0.3% of the gap on average, the relaxation energies by 1.5% of their mean and the barriers by 5% of theirs. In narrower gaps those were 1.3%, 7% and 27%, the last mostly in a few cases. Cross-sections typically moved under twofold, but at worst by over 10⁵ (in Ge). By the later, fuller set of those repeats, about one in nine distances between the minima, and one in seven Huang–Rhys factors, moved by 10% or more. Searching 26 crossings in all coordinates changed their barriers by about 20% of their mean, and lowered 5 by over 0.1 eV. In a small cell, VASP's HSE06 repeated 172 sums of the two relaxation energies to 0.3% of their mean in the wider gaps, and to 0.5% in the narrower. In one more it ended in another electronic state, and was 55% higher. A barrier that rests on an extended curve is rough. Searching 61 defects again, with three times the random moves, found a lower state at 7 of their 183 stable charges (4%).", "definitions": "Q is the mass-weighted distance along the straight line from the higher charge's minimum (x = 0) to the lower's (x = 1). A charge's relaxation energy is its energy at the other's structure above its own minimum. Its phonon energy is from the cell's curvature along Q about that minimum, and its Huang–Rhys factor counts the phonons in its relaxation. A barrier on the curves is the least classical energy at which the two states meet, with the carrier at its band's edge. Tunnelling or a crossing off the line can make a real activation energy far lower, and a repulsive centre's field adds to it. Marcus's is (released − λ)²/4λ, for the mean relaxation energy λ, where the two are within twofold. A capture is inverted if it releases more than the final charge's relaxation energy. Light's energies are vertical ones, between the level and that band's edge. They're given where they lie in the gap and both charges keep the carrier on the defect, and don't show that it glows. A width is at half height, for a Gaussian. It takes one vibration along the line for all those in the cell, and so is narrower than they would give wherever soft and stiff ones both take part. A cross-section is for direct capture by many phonons alone, into one final structure, and is the coefficient over √(3kT/m), with the density-of-states mass. It leaves out capture through excited or hydrogen-like states, other vibrations, Auger capture and light, so a real one can be far larger. The carrier is taken to be in its band, though many oxides trap holes by themselves. A host's atom between the sites, with an empty site beside it, has sometimes just swung aside by about 1 Å, with its bonds whole. A small v is a vacancy.", "notes_with_values_in_HSE06_unless_they_name_another_method": ["In this host HSE06 traps a hole with no defect, about 0.11 eV from its band's edge. So a defect binds one only by as much as its level is deeper than that.", "Some of these results are doubtful; see the notes after them."], "band_gap_eV": {"HSE06": 5.72, "DD-r²SCAN": 6.58, "HISS": 6.58, "r²SCAN": 4.59}, "level_above_valence_band_eV": {"HSE06": 1.17, "DD-r²SCAN": 1.68, "HISS": 1.72, "r²SCAN": 0.53}, "distance_between_the_minima_u½Å": {"HSE06": 3.4, "DD-r²SCAN": 3.57, "HISS": 3.66, "r²SCAN": 2.75}, "longest_move_of_an_atom_Å": {"HSE06": 0.16, "DD-r²SCAN": 0.17, "HISS": 0.17, "r²SCAN": 0.13}, "part_of_each_relaxation_energy_from_ions_beyond_the_cell_eV": 0.28, "states": [{"charge": -2, "net_spin_μB": 1, "structure_in_HSE06": "One La lies on a 7-fold site of Hf, with 7 O at 2.22 to 2.53 Å. One Sr lies on a 7-fold site of Hf, with 7 O at 2.27 to 2.46 Å. Those two atoms are 3.46 Å apart.", "relaxation_is_a_rough_one_from_an_extended_curve_in": "HSE06, DD-r²SCAN and r²SCAN", "relaxation_energy_eV": {"HSE06": 1.04, "DD-r²SCAN": 1.23, "HISS": 1.35, "r²SCAN": 0.59}, "phonon_energy_meV": {"HSE06": 25, "DD-r²SCAN": 26, "HISS": 27, "r²SCAN": 20}, "Huang_Rhys_factor": {"HSE06": 33.0, "DD-r²SCAN": 40.0, "HISS": 44.0, "r²SCAN": 18.0}}, {"charge": -3, "net_spin_μB": 0, "structure_in_HSE06": "One La lies on a 7-fold site of Hf, with 7 O at 2.23 to 2.44 Å. One Sr lies on a 7-fold site of Hf, with 7 O at 2.28 to 2.46 Å. Those two atoms are 3.44 Å apart.", "relaxation_energy_eV": {"HSE06": 1.33, "DD-r²SCAN": 1.41, "HISS": 1.48, "r²SCAN": 0.99}, "phonon_energy_meV": {"HSE06": 28, "DD-r²SCAN": 28, "HISS": 28, "r²SCAN": 28}, "Huang_Rhys_factor": {"HSE06": 40.0, "DD-r²SCAN": 43.0, "HISS": 46.0, "r²SCAN": 28.0}}], "electron_capture": {"reaction": "La_Hf–Sr_Hf(-2) + e⁻ → La_Hf–Sr_Hf(-3)", "centre": "repulsive", "energy_released_eV": {"HSE06": 4.55, "DD-r²SCAN": 4.9, "HISS": 4.85, "r²SCAN": 4.06}, "Marcus's_barrier_eV": {"HSE06": 2.39, "DD-r²SCAN": 2.42, "HISS": 2.08, "r²SCAN": "over 2.5"}, "emitted_light_eV": {"HSE06": 3.22, "DD-r²SCAN": 3.49, "HISS": 3.37, "r²SCAN": 3.07}, "its_width_at_0_K_eV": {"HSE06": 0.54, "DD-r²SCAN": 0.55, "HISS": 0.55, "r²SCAN": 0.53}, "absorbed_light_that_frees_the_carrier_eV": {"HISS": 6.2}, "doubts_on_the_cross_section": "In HSE06 the capture releases over three times its relaxation energy, where one vibration gives far too little, and other routes usually take over.", "direct_multiphonon_cross_section_at_300_K_cm²": {"HSE06": "under 1e-24", "DD-r²SCAN": "under 1e-24", "HISS": "under 1e-24", "r²SCAN": "under 1e-24"}, "in_HSE06": {"coupling_eV_per_u½Å": 0.0093, "coupling_taken_at": "La_Hf–Sr_Hf(-2)", "Sommerfeld_factor_at_300_K": 0.00016}}, "hole_capture": {"reaction": "La_Hf–Sr_Hf(-3) + h⁺ → La_Hf–Sr_Hf(-2)", "centre": "attractive", "energy_released_eV": {"HSE06": 1.17, "DD-r²SCAN": 1.68, "HISS": 1.72, "r²SCAN": 0.53}, "barrier_rests_on_an_extended_curve_in": "HSE06, DD-r²SCAN, HISS and r²SCAN", "barrier_on_the_curves_eV": {"HSE06": 0.01, "DD-r²SCAN": 0.05, "HISS": 0.04, "r²SCAN": 0.0}, "Marcus's_barrier_eV": {"HSE06": 0.0, "DD-r²SCAN": 0.02, "HISS": 0.02, "r²SCAN": 0.02}, "emitted_light_eV": {"HISS": 0.37}, "absorbed_light_that_frees_the_carrier_eV": {"HSE06": 2.5, "DD-r²SCAN": 3.09, "HISS": 3.21, "r²SCAN": 1.52}, "doubts_on_the_cross_section": "A value over 1.4e-14 cm² passes what s-wave scattering allows at 300 K, so it only shows that the capture is very fast.", "direct_multiphonon_cross_section_at_300_K_cm²": {"HSE06": 2.6e-13, "DD-r²SCAN": 8.8e-14, "HISS": 1.3e-13, "r²SCAN": 2.2e-13}, "its_range_among_the_hybrids_in_decades": 0.5, "in_HSE06": {"coupling_eV_per_u½Å": 0.012, "coupling_taken_at": "La_Hf–Sr_Hf(-2)", "Sommerfeld_factor_at_300_K": 45.0, "coefficient_at_300_K_cm³_per_s": 1.7e-06, "cross_section_cm²": {"150 K": 5.5e-13, "450 K": 1.6e-13}, "its_activation_energy_near_300_K_eV": -0.03}}, "agreement_between_methods": {"the_level_lies": {"in the gap's lower half": "HSE06, DD-r²SCAN, HISS and r²SCAN"}, "the_lower_barrier_on_the_curves_is": {"the hole's": "HSE06, DD-r²SCAN, HISS and r²SCAN"}, "the_electron's_capture_is": {"inverted": "HSE06, DD-r²SCAN, HISS and r²SCAN"}, "the_hole's_capture_is": {"inverted": "HSE06, DD-r²SCAN and HISS", "not inverted": "r²SCAN"}, "range_of_λ_among_the_hybrids_as_percent_of_its_mean": 18}, "atoms_in_HSE06": {"orbital_that_takes_the_carrier": "By Löwdin's projections at x = 0.5 and one k-point, which can make like atoms differ, it has 61% on O12 (mostly p), 7% on O17 (mostly p) and 7% on O6 (mostly p), and 4% on the half of the atoms that is furthest from the defect.", "bonds_and_near_distances_that_change_most_Å_from_-2_to_-3": ["Hf1–O12 2.150 → 1.989", "Hf1–O16 2.133 → 2.261", "O12–La1 2.534 → 2.419", "Hf2–O12 2.154 → 2.041", "O15–Hf2 2.134 → 2.245", "Hf1–O18 2.115 → 2.191"], "columns": "atom | place at x = 0, in Å from the defect's middle | move to x = 1, in Å | moments at x = 0 and 1, in μB | Bader charges likewise", "nearest_atoms": ["La1 | 1.14 -1.30 0.15 | -0.04 0.04 0.06 | 0.02 0.00 | 2.18 2.17", "Sr1 | -1.14 1.30 -0.15 | 0.00 0.02 -0.03 | 0.00 0.00 | 1.59 1.58", "O1 | 3.06 -2.30 0.61 | -0.01 0.03 -0.03 | 0.01 0.00 | -1.36 -1.36", "O2 | 2.24 0.54 -0.52 | 0.00 0.01 -0.01 | 0.00 0.00 | -1.34 -1.35", "O3 | -3.15 0.32 -0.53 | 0.00 -0.01 0.00 | 0.00 0.00 | -1.35 -1.35", "O4 | 0.26 -2.84 -1.32 | 0.00 0.00 0.01 | 0.00 0.00 | -1.39 -1.40", "O5 | -2.37 3.12 0.55 | 0.00 0.00 0.01 | 0.00 0.00 | -1.34 -1.34", "O6 | -0.36 -0.17 1.58 | -0.13 0.03 -0.04 | 0.05 0.00 | -1.37 -1.39", "O7 | 0.01 -0.22 -1.64 | 0.00 0.01 -0.01 | 0.00 0.00 | -1.38 -1.38", "O8 | -1.98 2.10 -2.29 | 0.00 0.00 -0.02 | 0.00 0.00 | -1.34 -1.35", "O9 | -0.17 -2.88 1.48 | -0.02 -0.01 0.01 | 0.00 0.00 | -1.40 -1.40", "O10 | 0.05 2.58 1.58 | 0.03 -0.01 -0.01 | 0.00 0.00 | -1.41 -1.41", "O11 | 0.54 2.66 -1.32 | 0.01 0.01 -0.01 | 0.00 0.00 | -1.40 -1.41", "O12 | 2.03 -0.34 2.31 | -0.08 -0.11 0.00 | 0.75 0.00 | -0.86 -1.35", "Hf1 | 3.70 -1.69 2.46 | -0.14 0.08 0.00 | 0.01 0.00 | 2.73 2.73", "Hf2 | 0.53 1.07 2.96 | 0.08 -0.10 -0.05 | 0.00 0.00 | 2.75 2.74", "O13 | 2.31 -3.03 3.11 | 0.01 -0.09 0.00 | 0.03 0.00 | -1.36 -1.38", "O14 | -2.02 -3.10 -2.10 | 0.00 0.01 0.01 | 0.00 0.00 | -1.36 -1.36", "O15 | -0.51 2.53 4.10 | 0.01 -0.01 -0.01 | 0.00 0.00 | -1.41 -1.41", "O16 | 5.26 -2.76 1.48 | -0.02 0.01 -0.02 | 0.00 0.00 | -1.40 -1.41", "O17 | 2.37 2.01 3.11 | -0.01 0.09 0.05 | 0.07 0.00 | -1.33 -1.37", "O18 | 4.68 -2.68 4.05 | -0.03 0.03 -0.01 | 0.00 0.00 | -1.41 -1.42"]}, "curves_in_HSE06": {"columns": "x | Q in u½Å | the cell's energy in eV above its own minimum, of La_Hf–Sr_Hf(-2) | of La_Hf–Sr_Hf(-3). Brackets mark a point that the curve leaves out, as one charge's electrons are changing their state there or before it, and a dash one that wasn't obtained.", "points": ["-1.64 | -5.59 | 2.606 | 6.800", "-1.22 | -4.14 | 1.405 | 4.845", "-0.80 | -2.74 | 0.606 | 3.264", "-0.40 | -1.37 | 0.149 | 2.008", "0.00 | 0.00 | 0.000 | 1.042", "0.25 | 0.85 | 0.054 | 0.594", "0.50 | 1.70 | 0.210 | 0.268", "0.75 | 2.55 | 0.440 | 0.068", "1.00 | 3.40 | (0.632) | 0.000", "1.36 | 4.63 | (0.805) | 0.147", "1.72 | 5.87 | (1.255) | 0.610", "2.09 | 7.10 | (2.037) | 1.411", "2.46 | 8.36 | (3.214) | 2.612"]}, "host_crystal": {"primitive_cell_Å": ["5.1136 0.0000 -0.0068", "0.0000 5.1816 0.0000", "-0.8647 0.0000 5.2237"], "supercell_matrix": [[-1, 2, -1], [1, 2, 1], [2, -1, -1]], "nearest_image_Å": 12.4, "means_over_directions_in_r²SCAN": {"optical_permittivity": 4.55, "static_permittivity": 17.6, "mean_longitudinal_optical_phonon_meV": 83}, "masses_of_one_band_and_valley_in_HSE06": {"electron": {"density_of_states": 1.6, "harmonic_mean": 1.3}, "hole": {"density_of_states": 3.1, "harmonic_mean": 2.7}}}, "notes_on_the_results": {"notes_with_values_in_HSE06_unless_they_name_another_method": ["This La_Hf–Sr_Hf(-2) lies 0.19 eV above the lowest that was found at that charge, and so is metastable. The level between the two charges' lowest states is at 1.36 eV from the valence band's edge.", "La_Hf–Sr_Hf(-2) is never the lowest charge (a negative U), by at least 0.27 eV: -1 and -3 are equal at 1.63 eV from the valence band's edge.", "In the search for starts this pair at -3 lay above its separated parts at every Fermi level, so there it isn't bound, and would last only while they can't move."]}, "run_times": ["HSE06 relaxation and search for lower electronic states in our DFT code, 4 runs (144 atoms): 32 to 70 s each on one H100.", "HSE06 in our DFT code: both charges' relaxations, the points of both curves, and the searches for lower electronic states (144 atoms): 272 s on one H100.", "HSE06 relaxation of the perfect supercell, and band edges in the primitive cell, in our DFT code (144 atoms): 19 s on one H200.", "HSE06 electron–phonon couplings with the band edges in our DFT code (144 atoms): 162 s on one H100.", "DD-r²SCAN in our DFT code: both charges' relaxations, the points of both curves, and the searches for lower electronic states (144 atoms): 331 s on one H100.", "DD-r²SCAN relaxation of the perfect supercell, and band edges in the primitive cell, in our DFT code (144 atoms): 17 s on one H200.", "HISS in our DFT code: both charges' relaxations, the points of both curves, and the searches for lower electronic states (144 atoms): 324 s on one H100.", "HISS relaxation of the perfect supercell, and band edges in the primitive cell, in our DFT code (144 atoms): 49 s on one H200.", "r²SCAN in our DFT code: both charges' relaxations, the points of both curves, and the searches for lower electronic states (144 atoms): 1,298 s on 32 vCPUs (Intel Xeon 6975P-C).", "r²SCAN relaxation of the perfect supercell, and band edges in the primitive cell, in our DFT code (144 atoms): 20 s on 32 vCPUs (AMD EPYC)."]}